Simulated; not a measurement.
{"formula": "Cu3In3O8", "space_group": "P2_1/c", "property": "lattice thermal conductivity", "of": {"temperature_K": 300}, "method": {"name": "the phonons' Boltzmann equation with three-phonon, four-phonon and isotope scattering but none by spins, and wave-like tunnelling between branches, on forces from r²SCAN", "program": "The DFT code, phono3py 4.13 and FourPhonon 1.3, with our own scripts for the force constants", "known_error": "In our test of r²SCAN near 300 K on 44 crystals that are bonded in three dimensions, it lay typically 13% above single crystals' measured values and 50% above polycrystals', and one in ten was off by a factor of 2. None of those was a metal or a magnet, or held hydrogen."}, "notes": ["The crystal is taken as perfectly ordered, and any mixing of its elements on one kind of site, as in a solid solution, would usually lower the conductivity, and greatly if their masses differ widely.", "The conductivity is a mean over directions, for the perfect lattice as it is at 0 K, whether or not that survives to this temperature.", "The force constants were fitted to the forces in 36 randomly displaced supercells, with Born charges found by perturbation theory with PBEsol+U, on the crystal as relaxed in that, with a U of 7 eV on Cu.", "The forces are those of the antiferromagnetic state that was calculated, at 0 K. Heat that the spins carry is left out, and so is their scattering of phonons. That scattering would lower the lattice's part, above all where the spins are disordered. In our test at 300 K, MnF₂, MnO and MnTe, and NiO and Fe₂O₃ with a U, came out at 0.7 to 1.4 times their measured conductivities, but Cr₂O₃ at 3.4 times.", "The strongest bonds set the cubic forces' share, which says little of a loosely held atom.", "The carriers' medians are weighted by the heat that each mode carries, and that of the free path needn't be the product of the other two. These medians follow whichever modes still carry the heat, so more scattering can raise them.", "Branches are counted from the lowest at each wavevector.", "The phonons' mesh has 245 wavevectors, and a listed mode's share of the heat is that of all its equivalent wavevectors together. The modes nearest Γ also stand for the longer waves that the mesh misses, so their shares, and those of the lowest frequencies, depend on the mesh.", "Tunnelling between branches is in the conductivity, and is left out of the shares of the heat and of the medians.", "An element's sites are numbered in the order in which the structure lists them.", "The heat capacity and the diffusivity too are the vibrations' alone.", "Wavevectors q are in the reciprocal axes of the conventional cell.", "The remaining notes are on the crystal's structure and ground state.", "r²SCAN can choose the wrong magnetic order, or give one to a crystal that really has none."], "caution": "The crystal's structure or ground state is in some doubt; see the notes after the results.", "structure": {"cell": {"a": 6.11, "b": 10.066, "c": 5.894, "beta": 110.75}, "sites": [["Cu", "2a", 0, 0, 0], ["Cu", "4e", 0.0242, 0.1922, 0.4954], ["In", "2d", 0.5, 0, 0.5], ["In", "4e", 0.4496, 0.6671, 0.477], ["O", "4e", 0.0197, 0.6511, 0.3353], ["O", "4e", 0.2975, 0.6561, 0.0792], ["O", "4e", 0.3227, 0.0128, 0.1031], ["O", "4e", 0.3522, 0.1724, 0.6242]], "relaxed_in": "r²SCAN", "starting_structure": "a calculated one from the Materials Project"}, "values": {"conductivity_W_per_m_K": 8.0, "conductivity_by_axis_W_per_m_K": {"a": 9.4, "b": 7.5, "c": 7.5}, "principal_conductivities_W_per_m_K": [6.9, 7.5, 9.5], "isotopically_pure_conductivity_W_per_m_K": 8.0, "conductivity_in_100_nm_grains_W_per_m_K": 4.6, "conductivity_by_axis_within_one_100_nm_grain_W_per_m_K": {"a": 5.4, "b": 4.2, "c": 4.4}, "frequency_below_which_heat_is_carried_in_100_nm_grains_cm-1": {"50%": 69, "90%": 178}, "percent_of_heat_by_the_lowest_three_branches_in_100_nm_grains": 62, "lattice_thermal_diffusivity_mm2_per_s": 3.0, "isochoric_heat_capacity_MJ_per_m3_K": 2.69, "heat_carriers": {"median_free_path_nm": 74, "median_speed_km_per_s": 2.8, "median_lifetime_ps": 22, "percent_of_heat_capacity_that_carries_half_the_heat": 0.57}, "frequency_below_which_heat_is_carried_cm-1": {"50%": 55, "90%": 138}, "percent_of_heat_by_frequency_cm-1": {"0 to 20": 3, "20 to 40": 30, "40 to 60": 23, "60 to 80": 21, "80 to 100": 7, "100 to 120": 4, "120 to 140": 2, "140 to 160": 3, "160 to 180": 2, "180 to 200": 1, "over 200": 4}, "percent_of_heat_by_branch": {"1": 31, "2": 25, "3": 21, "4": 3, "5": 3, "6": 0, "7 to 84": 16}, "modes_that_carry_the_most_heat": [{"branch": 3, "at": "q = (0, 1/5, 0)", "equivalent_wavevectors": 2, "frequency_cm-1": 36, "speed_km_per_s": 5.2, "lifetime_ps": 90, "percent_of_heat": 4.8}, {"branch": 3, "at": "q = (1/7, 0, −1/7)", "equivalent_wavevectors": 2, "frequency_cm-1": 61, "speed_km_per_s": 6.0, "lifetime_ps": 35, "percent_of_heat": 3.3}, {"branch": 1, "at": "q = (0, 1/5, 0)", "equivalent_wavevectors": 2, "frequency_cm-1": 18, "speed_km_per_s": 2.7, "lifetime_ps": 190, "percent_of_heat": 2.7}, {"branch": 2, "at": "q = (1/7, 0, 0)", "equivalent_wavevectors": 2, "frequency_cm-1": 25, "speed_km_per_s": 3.0, "lifetime_ps": 120, "percent_of_heat": 2.6}, {"branch": 3, "at": "q = (0, 0, 1/7)", "equivalent_wavevectors": 2, "frequency_cm-1": 46, "speed_km_per_s": 5.3, "lifetime_ps": 33, "percent_of_heat": 2.4}, {"branch": 1, "at": "q = (1/7, 1/5, −1/7)", "equivalent_wavevectors": 4, "frequency_cm-1": 33, "speed_km_per_s": 2.9, "lifetime_ps": 63, "percent_of_heat": 2.3}, {"branch": 3, "at": "q = (0, 1/5, 1/7)", "equivalent_wavevectors": 4, "frequency_cm-1": 57, "speed_km_per_s": 4.4, "lifetime_ps": 27, "percent_of_heat": 2.2}, {"branch": 1, "at": "q = (1/7, 1/5, 0)", "equivalent_wavevectors": 4, "frequency_cm-1": 29, "speed_km_per_s": 2.8, "lifetime_ps": 63, "percent_of_heat": 2.1}], "heat_capacity_weighted_anharmonic_linewidth_percent_of_frequency": 2.0, "cubic_forces_at_classical_thermal_displacements_percent_of_harmonic": 17, "four_phonon_percent_of_heat_carrying_phonons_scattering": 5, "tunnelling_percent_of_conductivity": 6}, "ground_state": {"method": "r²SCAN", "program": "dft", "energy_above_hull_meV_per_atom": 32, "magnetic_order": "antiferromagnetic"}, "notes_on_the_results": {"notes": ["The direction of the lowest principal value lies 8° from the normal to a and b.", "The conductivity would be 5% higher without four-phonon scattering, and unchanged in the relaxation-time approximation.", "Our own correction for the longest sound waves, which phono3py's mesh samples poorly, gives 17% of the conductivity.", "The grains' walls are taken to scatter every phonon. The conductivity in grains includes 0.50 W/(m K) of tunnelling, which was calculated again with the walls' scattering added to the modes' widths. The values by axis within one grain include tunnelling.", "Tunnelling isn't calculated again for the mean values without four-phonon scattering and with one isotope of each element, but is held at 0.50 W/(m K).", "By the fitted force constants, the lowest optical mode at Γ is 78 cm⁻¹, with 67% of its kinetic energy on In (67% on In2), 21% on Cu (21% on Cu2) and 12% on O; and the lowest mode of the waves that double the cell, at q = (0, 1/2, 0), is 44 cm⁻¹, with 51% of its kinetic energy on In (36% on In2 and 16% on In1), 30% on Cu (22% on Cu2) and 18% on O. A mode can be low because its atoms are heavy, so these shares needn't show which atom is held most loosely.", "A separate calculation of its harmonic spectrum, by frozen waves, found no imaginary mode at its own wavevectors.", "The remaining notes are on the crystal's structure and ground state.", "Without a U, the gap in r²SCAN of a compound with moments on an open d shell can be several times too narrow."]}, "run_times": {"this_property": ["Drawing of randomly displaced supercells: 6 s on 4 vCPUs (AMD EPYC).", "r²SCAN single point, 40 runs (spin-polarised): from 2.3 min (168 atoms, 6 k-points) to 8.7 min (280 atoms, 2×2×2 k-mesh) on 16 vCPUs (AMD EPYC), summing to 2.7 h.", "PBEsol+U single point, 4 runs (56 atoms, spin-polarised): from 15 s (16 k-points) to 40 s (64 k-points) on 16 vCPUs (AMD EPYC), summing to 1.8 min.", "PBEsol+U search for the lowest filling of the orbitals (56 atoms, 4 k-points, spin-polarised, light settings): 79 s on 4 vCPUs (AMD EPYC).", "PBEsol+U relaxation (56 atoms, 45 k-points, spin-polarised, 6 steps): 53 s on 16 vCPUs (AMD EPYC).", "PBEsol+U single point with band energies, 3 runs (56 atoms, 72 k-points, spin-polarised): from 45 s (bands at 15 k-points) to 88 s (bands at 85 k-points) on 16 vCPUs (AMD EPYC), summing to 3.6 min.", "PBEsol+U DFPT permittivity and Born charges with their ground state (56 atoms, 45 k-points, further k-points of its own for the field's response, spin-polarised): 4.2 min on 16 vCPUs (AMD EPYC).", "phono3py and FourPhonon, phonon Boltzmann transport with three-phonon scattering and randomly sampled four-phonon processes, after a fit of force constants to given forces (28 atoms, 245 three-phonon q-points): 13 min on 16 vCPUs (AMD EPYC).", "Together these used 49 vCPU-hours."]}}